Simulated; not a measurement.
{"formula": "Ba6Hf5S16", "space_group": "I4/mmm", "property": "refractive index and optical absorption", "method": {"name": "r²SCAN+rVV10 by independent particles, moved to HSE06's gap, without excitons, local fields, phonons or spin–orbit coupling", "program": "dft", "known_error": "In our tests on 54 crystals with direct gaps over 1.2 eV, it missed the refractive index measured below the gap by 3% on average, while Abbe numbers were about a quarter too high, and absorption near the edge was often only half the measured."}, "notes": ["The onsets share the error of HSE06's gap. In our tests on 150 semiconductors to which it gave 1 to 4 eV, HSE06 missed the measured gap by 0.3 eV on average, and was up to about 1 eV too narrow in ionic ones."], "caution": "Some of these results are doubtful; see the notes after them.", "values": {"refractive_index_at_long_wavelengths": 2.66, "electronic_permittivity": 7.07, "refractive_index_at_589_nm": 3.1, "birefringence_at_long_wavelengths": 0.009, "birefringence_at_589_nm": 0.001, "abbe_number": null, "onset_of_direct_absorption_at_1_per_μm_eV": 1.96, "onset_above_band_gap_eV": 0.63, "onset_of_direct_absorption_at_10_per_μm_eV": 2.51, "direct_absorption_at_589_nm_per_μm": 1.3, "efficiency_of_an_ideal_solar_cell_0.5_μm_thick_by_direct_absorption_percent": 14.5}, "structure": {"cell": {"a": 4.968, "c": 55.343}, "sites": [["Ba", "4e", 0, 0, 0.2821], ["Ba", "4e", 0, 0, 0.3672], ["Ba", "4e", 0, 0, 0.4555], ["Hf", "2a", 0, 0, 0], ["Hf", "4e", 0, 0, 0.0903], ["Hf", "4e", 0, 0, 0.1813], ["S", "4c", 0, 0.5, 0], ["S", "4e", 0, 0, 0.045], ["S", "4e", 0, 0, 0.135], ["S", "4e", 0, 0, 0.2261], ["S", "8g", 0, 0.5, 0.0897], ["S", "8g", 0, 0.5, 0.1788]], "relaxed_in": "r²SCAN+rVV10", "starting_structure": "a calculated one from the Materials Project"}, "ground_state": {"method": "r²SCAN+rVV10", "program": "dft", "energy_above_hull_meV_per_atom": 17, "magnetic_order": "none"}, "notes_on_the_results": {"notes": ["Every transition is moved up by 0.50 eV, which makes the least direct gap 1.75 eV, as in HSE06. The band gap in HSE06 is 1.34 eV, and without phonons nothing is absorbed between the two.", "The transition across r²SCAN+rVV10's least direct gap, at Γ, is weak: its Kane energy 2|p|²/m is 0.13 eV, as a mean over polarisations (0.19 across c and 0.00 along c). Several states lie at each end, and the Kane energy is summed over those at one end. The first transition at that point whose mean Kane energy is 1 eV or more lies 0.21 eV higher.", "Some polarisation reaches 1 per μm at 1.95 eV, and at 2.15 eV all of them do, a spread of 0.21 eV. By axis, it is first reached at 1.95 eV across c and 2.15 eV along c.", "Up to 9 eV, the mean ε₂, smoothed, has peaks of 8.3 at 4.3 eV, 6.1 at 6.3 eV and 6.7 at 7.6 eV.", "Light of 589 nm lies above the direct gap, so the index there is the real part of a complex one, which we haven't tested and which can change fast with the wavelength. The mean index rises by 0.2641 from 656 to 486 nm, for an Abbe number of 8.0, which doesn't count, since the crystal absorbs at or near those wavelengths.", "Sunlight (AM1.5G) offers 35.1 mA/cm² above the band gap of 1.34 eV, of which a film 500 nm thick on a mirror, with no reflection at its front, absorbs 15.4 by direct transitions. With only the radiative loss of a perfect absorber with that gap, a film's efficiency would be 14.5%. With so indirect a gap a real film also absorbs with a phonon's help, as silicon does, and could be far more efficient.", "Spin–orbit coupling, which is left out, narrows the least direct gap by 0.11 eV, and may move the onsets by as much.", "The remaining notes are on the crystal's structure and ground state.", "At its size, the gap in r²SCAN+rVV10 is typically 20 to 40% too narrow, by our tests, and can be under half the real one."]}, "run_times": {"this_property": ["HSE06 single point with band energies (27 atoms, 49 k-points, bands at 2 k-points): 81 s on 32 vCPUs (AMD EPYC).", "r²SCAN+rVV10 single point with independent-particle optics, 2 runs (27 atoms, 49 k-points): 45 s (1 k-point for the optics, 96 empty bands) and 8.0 min (179 empty bands) on 16 vCPUs (AMD EPYC).", "Together these used 3.1 vCPU-hours."]}}